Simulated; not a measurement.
{"formula": "CuSc2B4O10", "space_group": "P2_1/c", "property": "relaxed structure and formation energy", "method": {"name": "r²SCAN", "program": "dft", "known_error": "On oxides and halides in our tests, it missed measured formation enthalpies by 0.07 eV per atom and volumes by 1% on average. Its competing phases and elements may have used any of our builds. Put on one zero, their energies agreed within 0.13 meV per atom in nine of ten, but about one magnetic run in fifty ended in another state."}, "notes": ["A learned potential took the relaxation's first steps, and DFT finished it. No distortion of lower symmetry was looked for, except any that an order of spins or orbitals brings, so the crystal may be unstable against one.", "The hull is built from a list of measured and predicted phases of these elements, in the same method. Most of those were relaxed by a learned potential and then loosely by DFT, which in a few left the potential's cell as it was.", "In our tests the cohesive energies of 22 transition metals missed by 0.4 eV per atom on average, and a compound carries its elements' errors in proportion.", "A label such as B1 counts that element's sites, in the structure's order.", "Our list of phases has no other structure of this formula, so none was compared.", "r²SCAN can choose the wrong magnetic order, or give one to a crystal that really has none."], "caution": "Some of these results are doubtful; see the notes after them.", "values": {"formation_energy_eV_per_atom": -2.775, "energy_above_hull_meV_per_atom": 11, "cohesive_energy_eV_per_atom": 6.61, "band_gap_eV": 1.59, "gap_is_direct": false, "least_direct_gap_eV": 1.6, "density_g_per_cm3": 4.15, "volume_Å3_per_atom": 8.39, "magnetic_order": "antiferromagnetic", "kind_of_order_is_decided_in_this_method": false, "net_moment_μB_per_formula_unit": 0.0, "dimensions_of_bonding": 3, "is_polar": false, "nearest_neighbours_Å": {"B–O": 1.43, "Cu–O": 1.92, "Sc–O": 2.04}, "neighbours": {"Cu": "6 O (2 at 1.92, 2 at 2.03 and 2 at 2.31 Å)", "Sc": "8 O (7 at 2.04 to 2.40 and 1 at 2.71 Å)", "B1 and B2": "4 O at 1.43 to 1.53 Å", "O1": "1 B at 1.44 Å, 1 Cu at 1.92 Å (B–O–Cu 118°) and 2 Sc at 2.22 and 2.40 Å", "O2": "1 B at 1.43 Å and 2 Sc at 2.04 and 2.05 Å", "O3": "2 B at 1.51 and 1.53 Å (128° apart), 1 Cu at 2.03 Å and 1 Sc at 2.29 Å", "O4": "2 B at 1.47 and 1.48 Å (118° apart) and 2 Sc at 2.29 and 2.71 Å", "O5": "2 B at 1.48 Å (120° apart), 1 Sc at 2.23 Å and 1 Cu at 2.31 Å"}, "shortest_distances_of_other_pairs_Å": {"Sc–B": 2.9, "Cu–Sc": 3.17, "Sc–Sc": 3.21}, "lowest_mixture_of_other_formulas": [{"formula": "ScBO3", "space_group": "R-3c", "share_of_atoms": 0.588, "formation_energy_eV_per_atom": -3.273, "structure_is_from": "the Materials Project"}, {"formula": "CuB2O4", "space_group": "I-42d", "share_of_atoms": 0.412, "formation_energy_eV_per_atom": -2.092, "structure_is_from": "the Materials Project"}], "energy_above_that_mixture_meV_per_atom": 11}, "structure": {"cell": {"a": 4.453, "b": 7.018, "c": 9.124, "beta": 90.74}, "sites": [["Cu", "2a", 0, 0, 0], ["Sc", "4e", 0.0052, 0.0937, 0.6604], ["B", "4e", 0.4637, 0.2263, 0.4249], ["B", "4e", 0.47, 0.5962, 0.3307], ["O", "4e", 0.208, 0.0895, 0.1719], ["O", "4e", 0.2209, 0.105, 0.4642], ["O", "4e", 0.3206, 0.0933, 0.8611], ["O", "4e", 0.3348, 0.6542, 0.1895], ["O", "4e", 0.3542, 0.7282, 0.4427]], "relaxed_in": "r²SCAN", "before_relaxation": {"source": "a calculated one from the Open Quantum Materials Database", "space_group": "P2_1/c", "cell": {"a": 4.435, "b": 6.999, "c": 9.12, "beta": 90.47}, "sites": [["Cu", "2a", 0, 0, 0], ["Sc", "4e", 0.0035, 0.0958, 0.661], ["B", "4e", 0.4658, 0.2261, 0.424], ["B", "4e", 0.468, 0.5955, 0.3313], ["O", "4e", 0.2085, 0.0902, 0.1721], ["O", "4e", 0.2246, 0.1029, 0.4649], ["O", "4e", 0.3185, 0.0952, 0.8599], ["O", "4e", 0.329, 0.656, 0.1911], ["O", "4e", 0.3492, 0.7257, 0.445]]}}, "notes_on_the_results": {"notes": ["The lowest orders that were compared lie within 1 meV per magnetic atom of each other, so in this method the crystal would order only below about 10 K, if at all, unless other pairs of spins couple more strongly.", "Through its 6 O, Cu shares edges with 4 Sc and 2 B, and corners with 6 B. Through its 8 O, Sc shares edges with 2 Cu, 3 Sc and 2 B, and corners with 8 B. Through its 4 O, B1 shares corners with 2 Cu, 6 Sc and 3 B (B–O–B 118 to 128°). Through its 4 O, B2 shares edges with 1 Cu and 2 Sc, and corners with 1 Cu, 2 Sc and 3 B (B–O–B 118 to 128°).", "The formation energy is relative to fcc Cu, hcp Sc (ferromagnetic in r²SCAN, unlike the real metal; the moments lower that metal by about 40 meV per Sc atom), α-rhombohedral B and O₂ molecules.", "The magnetic order is undecided, since the lowest states are too close to rank with confidence.", "The gap depends on the order: in r²SCAN and on the same k-points, another state, with a net moment of 1.0 μB per formula unit, has a gap that is 0.08 eV narrower.", "The band gap is indirect, from the zone-boundary point k = (0.5, 0.5, −0.5) to the zone-boundary point k = (0.5, 0, −0.5). The least direct gap lies at a point near k = (0.39, 0.4, 0.36). Here k is in the reciprocal axes of the conventional cell.", "Without a U, the gap in r²SCAN of a compound with moments on an open d shell can be several times too narrow."]}, "run_times": {"relaxation_and_ground_state": ["The learned potential PET-MAD, first guess at the structure, which DFT may not use (34 atoms): 17 s on 4 vCPUs (AMD EPYC).", "r²SCAN single point, 12 runs (spin-polarised): from 9 s (34 atoms, 36 k-points, light settings) to 35 s (68 atoms, 18 k-points, light settings) on 16 vCPUs (AMD EPYC), summing to 4.3 min.", "r²SCAN single point (34 atoms, 36 k-points, light settings): 11 s on 4 vCPUs (AMD EPYC).", "r²SCAN relaxation (34 atoms, 36 k-points, spin-polarised, 5 steps): 14 s on 16 vCPUs (AMD EPYC).", "r²SCAN single point with band energies, 2 runs (34 atoms, 144 k-points, spin-polarised): 56 s (bands at 142 k-points) and 1.9 min (bands at 60 k-points) on 16 vCPUs (AMD EPYC).", "Together these used 2.0 vCPU-hours."]}}